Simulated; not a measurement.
{"formula": "PrYbSe3", "space_group": "Cmcm", "property": "surface energy and work function", "of": {"face": "(0 0 1)", "terminations": ["Se, with Yb at 0.64 Å beneath it as cut", "PrSe, with Se at 1.85 Å beneath it as cut"]}, "method": {"name": "r²SCAN+rVV10 on a slab", "program": "our DFT code", "known_error": "In our r²SCAN tests on four faces of Fe and Ni, work functions were 0.25 to 1.0 eV too low, and Fe's mean surface energy matched measurement; other magnets' are untested."}, "notes": ["The slab was started in the crystal's magnetic order, and no other was tried at the face.", "Its f electrons can settle in other orbitals than the crystal's, which isn't checked directly. In our tests that moved a metal's surface energy by about 0.1 J/m², and made an oxide's far too high.", "The surface stress is rough: in our test on one face of a metal, it went from 0.8 to 1.9 N/m with the mesh and the thickness.", "The moments are sizes, for each element's outermost atoms, however deep those lie. Each is within a sphere whose radius is about 0.4 of its atom's shortest bond, so a change in that bond at the face changes the value by that alone.", "The cut breaks 11.3 Pr–Se (3.08 to 3.41 Å) and 3.8 Yb–Se (2.73 Å) bonds per nm², for the two new faces together.", "The slab's two sides differ, so its energy and stress are their means, and any pair of numbers is in the order of the terminations.", "The slab is bare and stoichiometric. A learned potential (PET-OMat) chose its cut and starting positions, from which r²SCAN+rVV10 relaxed it, with its middle held. A reconstruction may have been missed, and no other thickness was tried.", "The values leave out spin–orbit coupling.", "The remaining notes are on the crystal's structure and ground state.", "Pr is calculated as trivalent, with its 4f electrons held in the core, so their moment and levels are left out. Its PAW file is pslibrary's, regenerated with an added f projector that was set by agreement with VASP.", "r²SCAN binds trivalent Yb too weakly, by about 0.6 eV for each Yb atom beyond its usual error, and divalent YbCl₂ by 0.4, in our tests against measurement. It also puts Yb's filled 4f levels too high, which narrows the gap of a compound of divalent Yb or closes it.", "The ground state's values with spin–orbit coupling are our DFT code's without it, plus the changes that VASP finds in r²SCAN, since our DFT code can't add it with our PAW files that hold 4f electrons in the core.", "r²SCAN+rVV10 can give a metal moments that are too large, or that the real one lacks, and can choose the wrong order."], "caution": "The crystal's structure or ground state is in some doubt; see the notes after the results.", "structure": {"cell": {"a": 4.052, "b": 13.069, "c": 9.968}, "sites": [["Pr", "4c", 0, 0.2522, 0.25], ["Yb", "4a", 0, 0, 0], ["Se", "4c", 0, 0.9153, 0.25], ["Se", "8f", 0, 0.3553, 0.5643]], "relaxed_in": "r²SCAN+rVV10", "starting_structure": "a measured one from the Crystallography Open Database", "slab": {"atoms": 40, "thickness_A": 19.9, "surface_cell": {"a": 6.84, "b": 8.1, "gamma": 72.8}}}, "values": {"mean_surface_energy_J_per_m2": 0.86, "work_function_eV": [5.59, 4.72], "mean_tensile_surface_stress_averaged_over_directions_N_per_m": -0.6, "outer_atoms_move_out_from_slab_middle_A": [{"Se": -0.16}, {"Pr": -0.57, "Se": 0.22}], "moment_within_spheres_of_topmost_atoms_μB": [{"Yb": 0.6}, {"Yb": 0.55}], "their_moment_within_spheres_in_the_crystal_μB": [{"Yb": 0.64}, {"Yb": 0.64}]}, "ground_state": {"method": "r²SCAN+rVV10", "program": "our DFT code", "energy_above_hull_meV_per_atom": 31, "magnetic_order_without_the_4f_moments_of_Pr": "antiferromagnetic"}, "notes_on_the_results": {"notes": ["The remaining notes are on the crystal's structure and ground state.", "With an open 4f shell on Yb, the crystal may really have a gap: in our tests r²SCAN left none in NaYbS₂, to which HSE06 gave 2.2 eV.", "Spin–orbit coupling takes the ground state's density of states at the Fermi level from 0.30 to 0.45 per eV per atom."]}, "run_times": {"this_property": ["The learned potential PET-OMat, first guess at the structure, which DFT may not use (20 atoms): 10 s on 4 vCPUs (AMD EPYC).", "The learned potential PET-OMat, screening and relaxations of candidate slabs, 3 runs (at most 96 atoms): from 80 s (1 face) to 3.6 min (12 faces) on 16 vCPUs, summing to 6.9 min.", "Our DFT code, r²SCAN+rVV10 relaxation in a fixed cell, 3 runs (spin-polarised, cell with vacuum, 6 steps): from 5.3 min (40 atoms, 15 k-points) to 10 min (60 atoms, 15 k-points) on 16 vCPUs, summing to 23 min.", "Our DFT code, r²SCAN+rVV10 single point, 5 runs (spin-polarised): from 3.3 min (20 atoms, 392 k-points) to 15 min (40 atoms, 56 k-points, cell with vacuum) on 16 vCPUs (Intel Xeon), summing to 45 min.", "Our DFT code, r²SCAN+rVV10 single point (40 atoms, 35 k-points, spin-polarised, cell with vacuum): 8.4 min on 32 vCPUs (Intel Xeon).", "Together these used 25 vCPU-hours.", "These runs were for 3 cuts of its faces together."]}}